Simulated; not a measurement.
{"material": "amorphous SiO₂/largely crystalline HfO₂ with an oxide layer of Ca", "family": "dipole layers between amorphous silica and largely crystalline hafnia", "design": {"dopant": "Ca", "codopant": null, "share": 50}, "added_cations_1e14_per_cm2": {"Ca": 7.26}, "method": "Learned potentials made this structure. NEP89 quenched the two films, and PET-MAD relaxed them, and then, with every mass set to 25 u, melted the middle of the stack at 5000 K, held it at 3200 K for 4.5 ps, cooled it to 1400 K in 9 ps and then to 100 K, and relaxed it. r²SCAN at 500 eV (PAW, Γ point, dipole correction) then relaxed it for up to 12 steps, towards 0.12 eV/Å. Atoms tagged 0 stayed where the potentials put them, and those tagged 2 moved as one body. The undoped stacks' and crystalline oxides' values were calculated beforehand in the DFT code, with the same PAW files. A threshold shift is the vacuum step of a blank, which is the same stack with a layer of HfO₂, less this stack's.", "check_against_measurements": "This method missed its check: for six elements, differences between mean shifts were 0.32 V off, where 0.25 was allowed and predicting no change gives 0.44. That supports a large change's direction, and not its size. The other quantities are unchecked. No measured shift was compared for Ca.", "limits": "There is no silicon channel, gate metal or fixed charge, and the layer was put at the interface by hand. The potentials have no explicit long-range electrostatics. PET-MAD's energies favour large dipoles more than r²SCAN's do, so it probably exaggerates differences between layers. The slab's free faces can set its gap. The melt's height is fixed by an assumed volume for each oxide, which the added thickness mostly repeats.", "note": "This is one small glass. Its step scatters from glass to glass by 0.6 to 1.2 V, depending on the layer, so only the mean of many is a prediction. A state's shares are as the DFT code divides it among the atoms, and another division would give other shares.", "zero_of_the_shifts": "The blank only adds HfO₂ to HfO₂, which should shift nothing, yet its vacuum step lies 0.26 ± 0.05 V from that of the stack with no layer, for an unknown cause. So the zero of these shifts is unsure by about that much, and those from the blank were mostly more negative than the measured ones.", "threshold_shift_of_all_cells_V": {"mean": -0.842, "standard_error": 0.079, "cells": 128, "mean_from_the_stack_with_no_layer": -0.578}, "r2SCAN": {"vacuum_step_hafnia_less_silica_eV": -0.676, "slab_gap_eV": 4.38, "highest_filled_state_shares": {"O": 0.94, "Si": 0.01, "Hf": 0.03, "Ca": 0.02}, "lowest_empty_state_shares": {"O": 0.6, "Si": 0.09, "Hf": 0.13, "Ca": 0.18}, "threshold_shift_V": -0.693, "largest_force_left_eV_per_angstrom": 0.083, "dopants": {"Ca": {"effective_coordination_number": 4.49, "oxygen_bond_angstrom": 2.313, "share_of_its_oxygens_on_Si": 0.68, "share_of_its_oxygens_on_Hf": 0.44}}, "Si_O_Si_bridges": 39, "oxygens_on_one_Si": 18, "O_O_bonds": 0}, "structure_from_the_learned_potentials": {"cell_angstrom": [10.5, 10.5, 29.0], "elements": "O O Si O O O O Si Si O O Si O O O Si O O Si Si Si O O Si O O O Si O O Si Si O O O O O Si Si O O O Si Si O O Si O O Si O O O O O O O O O Si O Si Si O O O O Si Si O O Si Hf O O O Hf Hf O O O Hf O Hf O Hf Hf O O Hf Hf O O O O Hf O O O O Hf Hf O Hf Hf O O O O O O O O O Hf Hf Hf Hf O O O O O Hf O O Hf O O O O Hf O O O Hf Hf O O O Hf O O O Ca Ca O Ca O O O O Ca O O Ca Ca Ca Ca O", "tags": "1000101110101100011011011111001100111011010100010001010111100101000010001122121211112122222221222112121221121122111212221221111111121222112212211111111111111111", "positions_angstrom": [[6.395, 5.497, 16.287], [0.514, 7.755, 8.217], [7.578, 5.099, 6.256], [5.448, 2.96, 7.61], [1.356, 0.459, 13.317], [6.96, 9.418, 6.038], [10.306, 5.54, 12.659], [9.641, 3.988, 12.965], [2.785, 0.44, 9.776], [1.35, 4.02, 5.671], [3.822, 7.448, 11.051], [0.034, 3.964, 6.656], [1.58, 1.12, 10.653], [2.081, 6.102, 9.412], [3.249, 5.728, 5.902], [6.077, 6.374, 8.509], [7.47, 6.648, 5.682], [9.964, 6.155, 10.072], [0.61, 1.15, 12.005], [3.808, 7.034, 6.666], [5.032, 6.37, 16.515], [5.419, 7.623, 17.58], [5.039, 7.69, 5.837], [2.552, 3.594, 16.245], [2.854, 8.917, 12.953], [9.967, 0.061, 11.692], [7.372, 1.895, 10.299], [4.146, 3.961, 11.609], [6.71, 7.757, 7.942], [0.316, 5.029, 7.847], [7.892, 0.627, 9.496], [3.969, 8.906, 11.821], [4.504, 6.445, 8.04], [2.979, 3.756, 7.742], [8.201, 4.109, 12.321], [3.779, 10.212, 10.842], [0.065, 2.66, 12.382], [4.164, 3.02, 8.567], [10.243, 6.761, 11.579], [1.671, 5.017, 16.049], [4.05, 3.232, 5.419], [9.658, 4.045, 14.572], [5.555, 2.891, 6.003], [1.648, 9.374, 13.946], [9.461, 0.794, 8.85], [3.743, 1.508, 8.975], [9.966, 0.881, 7.32], [7.829, 9.854, 10.56], [0.534, 10.145, 7.008], [2.902, 4.169, 6.151], [2.411, 9.718, 8.747], [6.345, 6.184, 10.052], [6.595, 4.036, 5.491], [3.844, 2.506, 12.182], [0.008, 2.388, 7.043], [7.973, 9.889, 13.301], [9.128, 7.929, 11.868], [2.891, 5.029, 11.628], [5.475, 9.009, 12.284], [0.559, 6.25, 8.858], [9.084, 4.483, 6.09], [8.728, 9.554, 11.921], [1.488, 8.949, 7.661], [4.595, 3.764, 9.967], [8.576, 0.774, 6.51], [6.12, 1.372, 5.828], [6.996, 5.216, 7.791], [7.029, 0.372, 6.764], [2.546, 6.439, 10.925], [2.605, 8.134, 6.775], [6.599, 0.377, 8.389], [6.583, 7.89, 6.318], [7.289, 1.939, 18.015], [3.019, 9.042, 20.004], [6.573, 5.504, 23.573], [1.654, 0.256, 21.767], [4.147, 3.913, 19.273], [2.765, 9.003, 22.049], [4.853, 0.07, 14.652], [9.431, 3.754, 21.569], [5.939, 3.427, 18.373], [1.863, 5.791, 17.952], [5.539, 8.9, 19.688], [9.744, 3.668, 19.524], [4.131, 2.006, 23.538], [4.413, 9.192, 15.989], [0.179, 0.252, 23.154], [4.184, 0.256, 21.573], [9.38, 2.005, 23.529], [2.768, 2.006, 22.058], [8.015, 5.503, 22.045], [9.378, 5.508, 23.525], [6.574, 8.999, 23.574], [6.022, 0.575, 18.611], [1.322, 2.004, 23.581], [5.43, 0.25, 23.158], [4.182, 3.753, 21.574], [3.516, 2.014, 19.855], [8.27, 9.029, 19.926], [6.9, 3.751, 21.766], [4.241, 7.334, 19.409], [5.428, 7.251, 23.152], [2.971, 5.55, 19.874], [5.429, 3.752, 23.159], [8.017, 2.003, 22.051], [0.202, 9.069, 19.256], [3.948, 3.467, 15.43], [1.651, 3.754, 21.768], [8.354, 5.4, 19.909], [0.247, 7.055, 17.426], [9.429, 7.252, 21.562], [6.901, 0.252, 21.764], [6.391, 1.844, 13.498], [6.484, 9.547, 16.288], [7.066, 5.298, 18.32], [0.176, 3.754, 23.157], [6.963, 9.076, 18.269], [2.765, 5.505, 22.052], [1.321, 5.506, 23.575], [9.433, 0.257, 21.566], [2.798, 7.526, 17.969], [4.179, 7.251, 21.568], [6.574, 2.0, 23.578], [4.229, 0.118, 19.455], [8.229, 2.032, 19.914], [0.134, 1.948, 18.96], [9.658, 0.236, 19.517], [8.586, 3.753, 17.839], [2.571, 3.645, 17.928], [1.615, 2.362, 15.772], [3.674, 10.15, 17.581], [0.176, 7.253, 23.149], [5.572, 5.663, 19.574], [1.648, 7.254, 21.757], [4.131, 9.001, 23.524], [8.015, 9.002, 22.044], [6.864, 0.397, 14.692], [7.564, 1.832, 15.99], [6.899, 7.253, 21.756], [1.323, 9.0, 23.574], [9.668, 7.256, 19.24], [9.38, 9.004, 23.519], [4.129, 5.506, 23.529], [1.284, 7.273, 11.54], [6.118, 3.795, 14.443], [0.091, 6.307, 15.066], [0.333, 5.364, 19.309], [6.114, 6.875, 12.07], [4.472, 7.228, 15.268], [2.4, 9.627, 15.366], [8.012, 7.217, 18.073], [8.52, 0.159, 17.893], [7.1, 4.067, 10.467], [4.062, 5.464, 17.442], [0.457, 8.353, 14.129], [1.529, 9.19, 17.484], [9.939, 2.573, 16.135], [5.699, 0.95, 11.637], [3.228, 1.63, 14.263], [5.413, 4.688, 12.317]]}, "structure_after_r2SCAN": {"cell_angstrom": [10.5, 10.5, 29.0], "elements": "O O Si O O O O Si Si O O Si O O O Si O O Si Si Si O O Si O O O Si O O Si Si O O O O O Si Si O O O Si Si O O Si O O Si O O O O O O O O O Si O Si Si O O O O Si Si O O Si Hf O O O Hf Hf O O O Hf O Hf O Hf Hf O O Hf Hf O O O O Hf O O O O Hf Hf O Hf Hf O O O O O O O O O Hf Hf Hf Hf O O O O O Hf O O Hf O O O O Hf O O O Hf Hf O O O Hf O O O Ca Ca O Ca O O O O Ca O O Ca Ca Ca Ca O", "tags": "1000101110101100011011011111001100111011010100010001010111100101000010001122121211112122222221222112121221121122111212221221111111121222112212211111111111111111", "positions_angstrom": [[7.015, 5.568, 16.017], [0.514, 7.755, 8.217], [7.578, 5.099, 6.256], [5.448, 2.96, 7.61], [1.515, 0.492, 13.286], [6.96, 9.418, 6.038], [10.469, 5.538, 12.598], [9.806, 4.019, 12.967], [2.833, 0.426, 9.759], [1.35, 4.02, 5.671], [3.88, 7.405, 10.89], [0.034, 3.964, 6.656], [1.672, 1.152, 10.633], [2.082, 6.035, 9.38], [3.249, 5.728, 5.902], [6.077, 6.374, 8.509], [7.47, 6.648, 5.682], [9.972, 6.134, 10.059], [0.727, 1.151, 11.981], [3.808, 7.034, 6.666], [5.648, 6.43, 16.232], [6.031, 7.681, 17.284], [5.039, 7.69, 5.837], [3.031, 3.66, 16.053], [2.97, 8.879, 12.796], [10.138, 0.018, 11.623], [7.393, 1.903, 10.276], [4.231, 3.938, 11.581], [6.71, 7.757, 7.942], [0.316, 5.029, 7.847], [7.906, 0.636, 9.475], [4.08, 8.841, 11.661], [4.504, 6.445, 8.04], [2.979, 3.756, 7.742], [8.311, 4.203, 12.441], [3.875, 10.182, 10.75], [0.117, 2.639, 12.342], [4.164, 3.02, 8.567], [10.336, 6.752, 11.537], [2.19, 5.098, 15.824], [4.05, 3.232, 5.419], [9.997, 4.088, 14.552], [5.555, 2.891, 6.003], [1.892, 9.418, 13.878], [9.461, 0.794, 8.85], [3.743, 1.508, 8.975], [9.966, 0.881, 7.32], [7.928, 9.858, 10.521], [0.534, 10.145, 7.008], [2.902, 4.169, 6.151], [2.411, 9.718, 8.747], [6.376, 6.177, 10.052], [6.595, 4.036, 5.491], [3.952, 2.461, 12.11], [0.008, 2.388, 7.043], [8.181, 9.853, 13.225], [9.249, 7.924, 11.822], [2.977, 5.02, 11.63], [5.59, 8.925, 12.104], [0.559, 6.25, 8.858], [9.084, 4.483, 6.09], [8.879, 9.539, 11.828], [1.488, 8.949, 7.661], [4.618, 3.787, 9.933], [8.576, 0.774, 6.51], [6.12, 1.372, 5.828], [6.996, 5.216, 7.791], [7.029, 0.372, 6.764], [2.611, 6.395, 10.864], [2.605, 8.134, 6.775], [6.599, 0.377, 8.389], [6.583, 7.89, 6.318], [7.857, 2.074, 17.78], [3.64, 9.158, 19.692], [7.238, 5.635, 23.283], [2.319, 0.387, 21.477], [4.752, 4.041, 18.994], [3.43, 9.134, 21.759], [5.26, 0.07, 14.374], [10.096, 3.886, 21.278], [6.535, 3.553, 18.133], [2.482, 5.923, 17.684], [6.159, 9.012, 19.386], [10.394, 3.781, 19.238], [4.795, 2.137, 23.247], [4.898, 9.215, 15.754], [0.843, 0.384, 22.864], [4.849, 0.388, 21.283], [10.044, 2.137, 23.238], [3.433, 2.137, 21.768], [8.68, 5.634, 21.755], [10.042, 5.64, 23.234], [7.239, 9.13, 23.284], [6.647, 0.689, 18.391], [1.986, 2.135, 23.291], [6.094, 0.381, 22.868], [4.846, 3.884, 21.284], [4.141, 2.141, 19.575], [8.874, 9.168, 19.625], [7.565, 3.882, 21.476], [4.867, 7.459, 19.12], [6.093, 7.382, 22.861], [3.601, 5.712, 19.576], [6.094, 3.883, 22.869], [8.681, 2.134, 21.761], [0.797, 9.19, 19.042], [4.4, 3.441, 15.227], [2.316, 3.885, 21.478], [8.99, 5.538, 19.623], [0.858, 7.182, 17.217], [10.093, 7.384, 21.272], [7.566, 0.383, 21.474], [6.721, 1.899, 13.269], [6.916, 9.687, 16.078], [7.688, 5.414, 18.055], [0.841, 3.885, 22.867], [7.568, 9.186, 17.978], [3.43, 5.637, 21.761], [1.985, 5.637, 23.285], [10.097, 0.389, 21.276], [3.468, 7.649, 17.593], [4.844, 7.382, 21.277], [7.238, 2.131, 23.287], [4.844, 0.251, 19.168], [8.869, 2.147, 19.637], [0.753, 2.053, 18.663], [10.254, 0.364, 19.225], [9.186, 3.86, 17.588], [3.112, 3.774, 17.723], [2.059, 2.433, 15.65], [4.269, 10.302, 17.299], [0.841, 7.384, 22.859], [6.194, 5.792, 19.288], [2.312, 7.385, 21.467], [4.796, 9.133, 23.234], [8.68, 9.134, 21.753], [7.237, 0.532, 14.521], [7.965, 1.994, 15.756], [7.564, 7.384, 21.466], [1.987, 9.132, 23.284], [10.272, 7.372, 18.991], [10.045, 9.135, 23.229], [4.794, 5.637, 23.239], [1.365, 7.271, 11.462], [6.574, 3.812, 14.284], [0.436, 6.34, 15.012], [0.964, 5.474, 19.053], [6.211, 6.824, 12.151], [5.123, 7.254, 14.94], [2.83, 9.713, 15.177], [8.629, 7.334, 17.783], [9.137, 0.309, 17.561], [7.177, 4.074, 10.541], [4.66, 5.517, 17.132], [0.699, 8.434, 14.175], [2.135, 9.313, 17.329], [10.413, 2.496, 15.962], [5.772, 0.869, 11.623], [3.55, 1.573, 14.187], [5.525, 4.637, 12.258]]}, "run_times": ["melt and quench of 2 cells with the learned potential PET-MAD, 64 runs (160 atoms): 2,224 to 5,007 s each on 4 vCPUs (AMD EPYC, Intel Xeon).", "r²SCAN relaxation, 128 runs (160 atoms): 94 to 841 s each on 16 vCPUs (AMD EPYC, Intel Xeon).", "HSE06 single point, 4 runs (160 atoms): 440 to 697 s each on 16 vCPUs (AMD EPYC, Intel Xeon)."]}